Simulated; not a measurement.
{"formula": "Zr3SeCl7", "space_group": "P3m1", "property": "effective masses", "method": {"name": "r²SCAN+rVV10 without spin–orbit coupling or phonons, as the bare bands' conductivity masses, averaged over each edge's carriers at 300 K", "program": "The DFT code and BoltzTraP2 26.3.1"}, "notes": ["A carrier's mass is the harmonic mean over directions.", "The distance to the next band is the least at one k-point, among the states within 0.1 eV of the edge.", "The masses are averaged over magnetic domains.", "The moments are held in their order, which a real crystal may have lost at 300 K. Another order, even of nearly the same energy, can halve or double a heavy mass.", "The remaining notes are on the crystal's structure and ground state.", "Without a U, the gap in r²SCAN+rVV10 of a compound with moments on an open d shell can be several times too narrow.", "r²SCAN+rVV10 can choose the wrong magnetic order, or give one to a crystal that really has none."], "caution": "Some of these results are doubtful; see the notes after them.", "values": {"electron_mass_mₑ": 8.7, "electron_masses_by_direction_mₑ": {"in the ab plane": 12, "along c": 5.7}, "electron_density_of_states_mass_mₑ": 6.2, "effective_density_of_conduction_states_at_300_K_per_cm3": 3.9e+20, "distance_to_the_next_conduction_band_of_its_spin_eV": 0.19, "hole_mass_mₑ": 8.5, "hole_masses_by_direction_mₑ": {"in the ab plane": 6.8, "along c": 18}, "hole_density_of_states_mass_mₑ": 8.7, "effective_density_of_valence_states_at_300_K_per_cm3": 6.5e+20, "distance_to_the_next_valence_band_of_its_spin_eV": 0.0}, "structure": {"cell": {"a": 7.231, "c": 6.188}, "sites": [["Zr", "3d", 0.1503, 0.8497, 0], ["Se", "1a", 0, 0, 0.2941], ["Cl", "1b", "1/3", "2/3", 0.7649], ["Cl", "3d", 0.4973, 0.5027, 0.2202], ["Cl", "3d", 0.8324, 0.1676, 0.7501]], "relaxed_in": "r²SCAN+rVV10", "starting_structure": "a calculated one from the Alexandria database"}, "ground_state": {"method": "r²SCAN+rVV10", "program": "dft", "energy_above_hull_meV_per_atom": 3, "magnetic_order": "antiferromagnetic"}, "notes_on_the_results": {"notes": ["The gap of these bands, 0.71 eV, is well under HSE06's, 1.25, so their edges may be other states than the real ones, or have other shapes.", "The magnetic cell is twice as large as the crystal's primitive cell. That folds the bands, so the next band can be the same one, brought from another wavevector.", "The remaining notes are on the crystal's structure and ground state.", "In its magnetic order, a distortion shifts atoms by up to 0.01 Å, which is averaged out in the structure that is given."], "on_the_method": {"known_error": "We have no test on magnets or on bands as narrow as its electrons' and holes', whose masses depend strongly on the functional, and whose real carriers often hop as small polarons."}}, "run_times": {"this_property": ["r²SCAN+rVV10 single point with band energies, 4 runs (22 atoms, 90 k-points, spin-polarised): from 37 s (bands at 33 k-points) to 3.2 min (bands at 320 k-points) on 16 vCPUs (Intel Xeon), summing to 9.3 min.", "BoltzTraP2, band interpolation and Boltzmann transport (22 atoms, 12 bands, 208 irreducible k-points): 3 s on 4 vCPUs (AMD EPYC).", "Together these used 2.5 vCPU-hours."]}}